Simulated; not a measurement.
{"molecule": "AlH2(AsH3)", "what": "The cross section and rate for the ionisation of (arsine)dihydridoaluminium by electrons, with its polarisability, in the gas", "formula": "H5AlAs", "ligands": {"AsH3": "arsine"}, "about": "Each species is calculated as one molecule in vacuum, in its lowest form found. Molecules are chosen to fill series, and some have never been made.", "series": ["The ions of MH2(AsH3), in the gas", "The ions of Al(AsH3)X2, in the gas", "The ions of AlH2L (L neutral), in the gas", "The ions of AlHₙ(AsH3), in the gas"], "method": {"structure": "The lowest form found of the neutral, a doublet, from starts that the learned potential OrbMol-v2 proposed. It was relaxed in ωB97X-D3(BJ), in PySCF.", "cross_section": "The binary-encounter-Bethe (BEB) model of Kim and Rudd (Phys. Rev. A 50, 3954), a formula with no fitted constant, on the binding and kinetic energies of Hartree–Fock orbitals from PySCF 2.15.1. Those are in def2-TZVP. The level with the largest share (96%) of the orbital that ωB97X-D3(BJ)'s ion lacks is moved to ωB97M-V's vertical ionisation energy, as is any that lies above that, and the others keep Hartree–Fock's energies, which are often too deep. The rates depend strongly on those levels, so they're rougher than the peak. It's the total over all the ions that a collision gives, but leaves out excitation followed by autoionisation. Orbitals of like energies are listed together. Atoms beyond Ne have that basis uncontracted, and SBKJC core potentials, after Huo and Kim (Chem. Phys. Lett. 319, 576). Ionisation from those cores is left out.", "on_G₀W₀'s_levels": "The same sum, on ωB97X-D3(BJ)'s orbitals in that basis, with their binding energies from PySCF's G₀W₀ (density-fitted, by analytic continuation), and with no level moved. Each estimates a band of the photoelectron spectrum, without spin–orbit coupling, though beyond about 20 eV a real band often breaks up into satellites. Levels that DFT puts deeper than 40 eV only keep DFT's energies, and are marked so. A level's make-up is Löwdin's, in the free atoms' orbitals. Each spin has levels of its own, which only roughly stand for the ion's multiplets.", "dipole_and_polarisability": "ωB97M-V without its VV10 term, in PySCF, with all electrons in x2c-TZVPPall and diffuse functions. The polarisability is the electronic part alone, from the dipole in small static fields."}, "checks_against_measurements": ["On 13 measured peak cross sections of main-group molecules (etchants, CO2 and halides of Si, Ga, Ge and Sn), BEB on Hartree–Fock's levels is off by a mean of 1.54 Å² (20.6%), and it misses the limits that were set beforehand (20% in values, 50% in their differences, and 85% of those with the right sign). Its mean signed error is -9.8%, and its largest is 3.71 Å². Its differences between related molecules are 38% off, and 10 of the 11 that are clearly not zero have the right sign. On those 13, BEB on G₀W₀'s levels is off by 22.7%, and misses the limits too. On 7 more (alcohols, oxides of nitrogen and C2H2), which are too few to judge, the two are off by 12.5% and 20.6%, or 16.1% and 19.5% with a rough value for SiMe4.", "The rates, and the cross sections away from the peak, aren't checked.", "On 240 measured photoelectron bands up to 20 eV, of 50 small closed-shell molecules with no metal (matched in order), G₀W₀ is off by a mean of 0.24 eV (1.6%) and at most 1.0 eV, which passes the limit of 3% that was set beforehand. On 58 measured first bands of closed shells, many with heavy atoms, G₀W₀ is off by a mean of 0.15 eV (1.3%) and at most 0.5 eV, which passes the limit of 3% that was set beforehand. Radicals' aren't checked.", "On 16 measured polarisabilities (of hydrides, halides, three metallocenes and OsO4), ωB97M-V is off by a mean of 0.31 Å³ (3.6%), which passes the limit of 6% that was set beforehand, as do its trends. It had no case like this one, so this counts as unchecked."], "vertical_ionisation_energy_eV": {"ωB97M-V": 6.58, "PBE0-D3(BJ)": 6.8, "r²SCAN-D4": 6.89, "B2GP-PLYP-D3(BJ)": 6.66, "CCSD(T)": 6.69}, "Hartree–Fock_orbitals_[binding_eV,kinetic_eV,electrons]": [[7.1, 8.9, 1, "moved to the ionisation energy"], [10.9, 12.4, 1], [11.1, 12.4, 1], [11.4, 13.7, 2], [14.6, 9.1, 1], [15.0, 14.8, 4], [15.4, 8.6, 1], [24.4, 9.7, 2]], "BEB_cross_section_Å²": {"8 eV": 0.51, "10 eV": 1.15, "12 eV": 1.87, "15 eV": 3.26, "20 eV": 5.81, "30 eV": 8.56, "50 eV": 9.89, "70 eV": 9.6, "100 eV": 8.68, "200 eV": 6.21, "500 eV": 3.36, "1000 eV": 1.97}, "its_peak": {"eV": 52, "Å²": 9.89}, "BEB_rate_coefficient_for_Maxwellian_electrons_m³_per_s": {"kT = 2 eV": {"value": 1.3e-15, "with_the_methods'_highest_and_lowest_ionisation_energies": [1.1e-15, 1.3e-15]}, "kT = 3 eV": {"value": 6.1e-15, "with_the_methods'_highest_and_lowest_ionisation_energies": [5.3e-15, 6.1e-15]}, "kT = 5 eV": {"value": 2.5e-14, "with_the_methods'_highest_and_lowest_ionisation_energies": [2.4e-14, 2.5e-14]}, "kT = 10 eV": {"value": 9.6e-14, "with_the_methods'_highest_and_lowest_ionisation_energies": [9.2e-14, 9.6e-14]}}, "on_G₀W₀'s_levels": {"G₀W₀_levels_[binding_eV,kinetic_eV,electrons,make-up]": [[6.9, 9.1, 1, "65% Al 3p"], [10.4, 12.5, 1, "66% H 1s, 31% Al 3p"], [10.7, 12.6, 1, "67% H 1s, 30% Al 3p"], [11.1, 13.7, 2, "38% As 4p, 34% H 1s"], [13.8, 9.0, 1, "33% H 1s, 33% Al 3s"], [14.3, 8.8, 1, "38% Al 3s, 32% H 1s"], [14.3, 14.9, 4, "51% H 1s, 46% As 4p"], [21.9, 9.8, 2, "60% As 4s, 32% H 1s"]], "BEB_cross_section_Å²": {"8 eV": 0.346, "10 eV": 0.928, "12 eV": 1.78, "15 eV": 3.39, "20 eV": 6.12, "30 eV": 9.05, "50 eV": 10.4, "70 eV": 10.1, "100 eV": 9.1, "200 eV": 6.48, "500 eV": 3.5, "1000 eV": 2.05}, "its_peak": {"eV": 52, "Å²": 10.4}, "BEB_rate_coefficient_for_Maxwellian_electrons_m³_per_s": {"kT = 2 eV": 1.1e-15, "kT = 3 eV": 5.7e-15, "kT = 5 eV": 2.6e-14, "kT = 10 eV": 1e-13}, "agreement": "Its first level, at 6.90 eV, is 5% above ωB97M-V's vertical ionisation energy. Its peak is 5% above that on Hartree–Fock's levels, and its rate at kT = 3 eV is 6% below theirs."}, "in_ωB97M-V": {"dipole_moment_D": 3.45, "mean_polarisability_Å³": 12.7}, "atoms_in_ωB97X-D3(BJ)_Å": "Al 0.000 0.000 0.000; H -0.198 0.771 1.386; H 1.473 -0.254 -0.566; As -0.638 1.937 -1.560; H -2.035 2.473 -1.427; H 0.079 3.263 -1.645; H -0.667 1.631 -3.030", "run_times": ["ωB97X-D3(BJ) relaxations of a neutral species, with its vibrations, and its single points in four functionals and with spin–orbit coupling, and its ions at that structure, its Hartree–Fock orbitals and its dipole in small fields, in PySCF (7 atoms): 256 s on 4 vCPUs (Intel Xeon).", "ωB97X-D3(BJ) single points of a neutral and its cation, with the neutral's Hartree–Fock orbitals and G0W0 levels, in PySCF (7 atoms): 45 s on 4 vCPUs (Intel Xeon)."]}